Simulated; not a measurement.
{"formula": "Eu3In2P4", "space_group": "Pnnm", "property": "relaxed structure and ground state", "method": {"name": "LAK", "program": "VASP 6.6.1", "in_general": "The crystal is relaxed with density functional theory in VASP, a plane-wave PAW code, using LAK, a meta-GGA functional, with spin. DFT starts from a learned potential's guess (PET-MAD or PET-OMat) where that lies near the starting structure, and from the starting structure too where the guess goes far. A few collinear magnetic orders are tried wherever a moment survives, and the relaxation keeps the starting symmetry unless such an order lowers it. All this is at 0 K, for perfectly ordered crystals, without zero-point energy, spin–orbit coupling, a Hubbard U or long-range dispersion forces. VASP gives the energies, forces and stresses, and our own optimiser moves the atoms and the cell, with the stress corrected for the finite cutoff."}, "caution": "Some of these results are doubtful; see the notes after them.", "structure": {"cell": {"a": 6.803, "b": 16.172, "c": 4.328}, "sites": [["Eu", "2a", 0, 0, 0], ["Eu", "4g", 0.297, 0.1982, 0], ["In", "4g", 0.1373, 0.413, 0], ["P", "4g", 0.2413, 0.8317, 0], ["P", "4g", 0.244, 0.5691, 0]], "relaxed_in": "LAK", "starting_structure": "a measured one from the Crystallography Open Database", "before_relaxation": {"space_group": "Pnnm", "cell": {"a": 6.699, "b": 16.097, "c": 4.271}, "sites": [["Eu", "2a", 0, 0, 0], ["Eu", "4g", 0.2901, 0.1985, 0], ["In", "4g", 0.1376, 0.4138, 0], ["P", "4g", 0.2395, 0.8324, 0], ["P", "4g", 0.2425, 0.5687, 0]]}}, "values": {"volume_Å3_per_atom": 26.46, "density_g_per_cm3": 5.65, "formation_energy_eV_per_atom": -0.987, "band_gap_eV": 0.0, "magnetic_order": "ferromagnetic", "net_spin_moment_μB_per_formula_unit": 21.0, "largest_atomic_spin_moment_μB": 6.86}, "measured": ["Measured at 90 K: a = 6.699 Å, b = 16.097 Å and c = 4.271 Å (Jiang et al., Inorganic Chemistry, 2005; COD 4309280). The relaxed volume is 3.4% larger. In the measured cell, the relaxed fractional coordinates put every atom within 0.05 Å of its measured place."], "notes_on_the_results": {"notes": ["Relaxed Eu₃In₂P₄: space group Pnnm, 18 atoms in the primitive cell, 26.46 Å³ per atom, 5.65 g/cm³", "Neighbours: Eu1 has 6 P (4 at 2.99 and 2 at 3.18 Å), 4 In at 3.57 Å and 2 Eu at 3.79 Å [EuP₆ octahedron]. Eu2 has 6 P (5 at 3.02 to 3.18 and 1 at 3.69 Å), 3 In at 3.64 Å and 1 Eu at 3.79 Å [EuP₆ octahedron, uneven bonds, angles 80 to 101°]. In has 4 P (1 at 2.61, 1 at 2.63 and 2 at 2.66 Å), 1 In at 3.38 Å and 5 Eu (2 at 3.57 and 3 at 3.64 Å) [InP₄ tetrahedron, angles 100 to 113°]. P1 has 2 In at 2.66 Å (109° apart) and 5 Eu (2 at 3.07, 2 at 3.18 and 1 at 3.69 Å). P2 has 2 In at 2.61 and 2.63 Å (80° apart) and 4 Eu (2 at 2.99 and 2 at 3.02 Å).", "Formation energy: −0.987 eV per atom, from hcp Eu (space group P6_3/mmc, ferromagnetic in LAK; LAK puts this form 55 meV per atom lower than bcc Eu), tetragonal In (space group I4/mmm) and black P (space group Cmce; measured enthalpies usually start from red P or else from white P, which lies higher).", "Magnetism: undecided, since the lowest states are too close to rank with confidence. The results here are for one of them, which is ferromagnetic, with a net moment of 21.00 μB per formula unit (μ₀M = 1.028 T). The moments within atomic spheres, whose radii are about 0.4 of each atom's shortest bond and so grow with it, are Eu1 6.80, Eu2 6.86, P1 −0.05, P2 −0.07 μB.", "This is the lowest state found from ten collinear starts. On the structure relaxed from parallel spins, rougher runs with fewer k-points give the states these energies in meV per Eu, by the share of pairs that are opposed: parallel, 0; none of Eu1–Eu2 at 3.79 Å, none of Eu1–Eu1 at 4.33 Å, half of Eu2–Eu2 at 4.37 Å and 1/3 of Eu1–Eu2 at 5.75 Å, +5.5; none of Eu1–Eu2 at 3.79 Å, none of Eu1–Eu1 at 4.33 Å, all of Eu2–Eu2 at 4.37 Å and none of Eu1–Eu2 at 5.75 Å, +11.2; all of Eu1–Eu2 at 3.79 Å, none of Eu1–Eu1 at 4.33 Å, none of Eu2–Eu2 at 4.37 Å and all of Eu1–Eu2 at 5.75 Å, +14.6. The list leaves out further states, from +13.6 up.", "Band gap (LAK): none, as the valence and conduction bands overlap, by at least 0.03 eV. The density of states at the Fermi level, averaged over about 0.1 eV, is 0.09 per eV per atom. Its spin polarisation is 92%, in favour of the majority spin. It is a half-metal: the minority spin has a gap of 1.54 eV, with the Fermi level 1.47 eV above the gap's lower edge. But the average reaches an edge of that gap, so the polarisation isn't a half-metal's 100% in the other spin, and the crystal may only be near one. But LAK puts europium's filled 4f states too high, which often closes a gap, and makes what is said of the two spins unreliable. The electrons here nearly fill whole bands, so the real crystal may well be a semiconductor."], "on_the_method": {"caveats": ["The density of states at the Fermi level, averaged over about 0.1 eV, is 0.09 per eV per atom. Its spin polarisation is 92%, in favour of the majority spin. It is a half-metal: the minority spin has a gap of 1.54 eV, with the Fermi level 1.47 eV above the gap's lower edge. But the average reaches an edge of that gap, so the polarisation isn't a half-metal's 100% in the other spin, and the crystal may only be near one. But LAK puts europium's filled 4f states too high, which often closes a gap, and makes what is said of the two spins unreliable."]}}, "run_times": {"this_calculation": ["VASP, LAK single point (18 atoms, 12 k-points, spin-polarised, light settings): 48 min on 4 vCPUs (AMD EPYC).", "VASP, LAK single point, 13 runs (spin-polarised): from 33 min (18 atoms, 48 k-points, light settings) to 5.3 h (36 atoms, 24 k-points, light settings) on 16 vCPUs, summing to 29 h.", "VASP, LAK single point (72 atoms, 16 k-points, spin-polarised, light settings): 8.7 h on 32 vCPUs (Intel Xeon).", "The learned potential PET-OMat, finite-difference Hessian to precondition DFT's relaxation (18 atoms): 10 s on 4 vCPUs (Intel Xeon).", "VASP, LAK relaxation (18 atoms, 48 k-points, spin-polarised, 7 steps): 5.1 h on 16 vCPUs (AMD EPYC).", "VASP, LAK single point, unfinished (36 atoms, 56 k-points, spin-polarised): 6.0 h on 16 vCPUs (AMD EPYC).", "VASP, LAK single point with band energies (18 atoms, 112 k-points, bands at 161 k-points, spin-polarised): 2.7 h on 16 vCPUs (Intel Xeon).", "Together these used 966 vCPU-hours."]}}